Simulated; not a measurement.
{"reaction": "Ru(C2Me2)(CO)4 → Ru(C2Me2)(CO)3 + CO", "what": "Loss of CO from (2-butyne)tetracarbonylruthenium as a neutral molecule, in the gas", "ligands": {"C2Me2": "2-butyne", "CO": "carbonyl"}, "about": "Each species is calculated as one uncharged molecule in vacuum, in its lowest form found, whatever its form in a real solid, liquid or vapour. Molecules are chosen to fill series, and some have never been made.", "series": ["Loss of CO from Ru(CO)4Z (Z neutral) as a neutral molecule, in the gas"], "method": {"program": "The DFT code, in Gaussian basis sets, with all electrons and scalar relativity (X2C).", "structures": "Shapes, conformers and spins were searched with the learned potential OrbMol-v2. The lowest few of each spin were then relaxed in PBE0-D3(BJ), which also gave the harmonic vibrations. That used x2c-TZVPPall on C and H, and the energies' basis on other atoms.", "energies": "Single points on those structures, each with a search for lower electronic states, in x2c-TZVPPall (quadruple zeta from K on) with added diffuse functions, and with no counterpoise correction. Open shells are unrestricted, and so is a singlet where that lowers it. Each species has the spin that is lowest in ωB97M-V, which is the main method. ωB97M(2) is a double hybrid. Its second-order term can fail badly for a partly filled d shell, above all in the first row.", "CCSD(T)": "On restricted Hartree–Fock orbitals, in x2c-TZVPPall, plus MP2's change on going to x2c-QZVPPall with added diffuse functions. Hf to Hg instead have cc-pwCVTZ-PP and cc-pwCVQZ-PP, with core potentials. The valence is correlated, with any shells just under it, and the rest is frozen. It isn't extrapolated to a complete basis.", "thermal_terms": "An ideal gas at 1 bar, of rigid rotors with PBE0-D3(BJ)'s unscaled harmonic vibrations. The entropy of modes under about 100 cm⁻¹ is damped by Grimme's formula. Only one conformer counts, so entropies and free energies of floppy molecules are rough. All the methods share these terms, and the spin–orbit shift.", "charges_and_bond_orders": "Intrinsic charges and spin populations come from the DFT code's own form of intrinsic atomic orbitals, and bond orders are Wiberg–Mayer indices in similar orbitals.", "spin_orbit_coupling": "Its shift is that of self-consistent two-component PBE0, in a triple-zeta basis with spin–orbit core potentials on heavy atoms. A light degenerate radical has its first-order lowering instead, and a free F, Cl or Br atom has its hydride's shift plus that lowering (an atom's from the DFT code's built-in PBE atom)."}, "check_against_measurements": "On 25 measured binding enthalpies of neutral ligands (mostly CO on transition metals, and amines and ethers on group 13), ωB97M-V is off by a mean of 13 kJ/mol (12%), and misses the marks that were set beforehand. Its changes between like molecules are 52% off, and 23 of the 27 clear ones have the right sign. The other methods' mean errors are PBE0-D3(BJ) 14% (a miss), r²SCAN-D4 17% (a miss), ωB97M(2) 27% (a miss), CCSD(T) 9.9% on 18. CCSD(T)'s leaves out 2 cases with a free Cu atom or opposed spins, withheld by a rule made after this check showed that such values can be far off.", "check_of_the_search": "Of 139 random reactions that were searched again, with 2.5 times the effort and other random starts, 0 of 263 species and 2 of 32 saddles came out over 4 kJ/mol lower. The largest fall in a barrier was 41 kJ/mol (13%). The reaction enthalpies moved by a mean of 0.1 kJ/mol (0.04%). That leaves out 1 whose repeat hadn't ended.", "products_less_reactants": {"enthalpy_at_298_K_kJ_per_mol": {"ωB97M-V": 87.1, "PBE0-D3(BJ)": 92.1, "r²SCAN-D4": 94.5, "ωB97M(2)": 94.5, "CCSD(T)": 87.9}, "agreement": "The 5 values agree on its sign. They span 7 kJ/mol, or 9% of ωB97M-V's.", "its_parts_kJ_per_mol": {"ωB97M-V electronic energy": 93.2, "spin–orbit shift": -0.1, "PBE0-D3(BJ) zero-point energy": -8.2, "heating to 298 K": 2.2}, "PBE0-D3(BJ)_entropy_at_298_K_J_per_mol_K": 160, "ωB97M-V_Gibbs_energy_at_1_bar_kJ_per_mol": {"298 K": 39, "500 K": 7, "700 K": -24}, "D3(BJ)_dispersion's_part_of_PBE0's_value_kJ_per_mol": 7.6}, "the_broken_bond_in_PBE0-D3(BJ)": {"ligand": "CO", "distances_Å": {"Ru–C": 1.937}, "bond_order": 0.79, "relaxed_force_constant_N_per_m": 229, "ligand's_intrinsic_charge_e": -0.04, "ligand's_Bader_charge_e": -0.12, "electronic_energy_to_part_the_unrelaxed_fragments_kJ_per_mol": 183, "their_relaxation_afterwards_kJ_per_mol": {"the rest": -84, "the ligand": -1}}, "ceilings_on_the_rate": {"method": "A rough ceiling, as no path was searched: the equilibrium constant, times the rate at which the two products would rejoin if every collision of hard spheres 5 Å across did so, and at most kT/h. A barrier to rejoining, a change of spin or the need to line up makes the real rate lower, perhaps by powers of ten. It's the forward rate alone, in the high-pressure limit, so a small molecule at a reactor's pressure can be far slower, and a surface far faster. The rates aren't checked against measurements, and an error of 10 kJ/mol changes one 8-fold at 300 °C. The methods share their entropies, whose error can be tenfold too, and isn't in the spread.", "200 °C": {"log10_of_the_rate_per_s": {"ωB97M-V": 8.6, "PBE0-D3(BJ)": 8.1, "r²SCAN-D4": 7.8, "ωB97M(2)": 7.8, "CCSD(T)": 8.5}, "spread_across_methods_in_powers_of_ten": 0.8, "in_ωB97M-V": {"set_by": "the products' parting", "ΔH_kJ_per_mol": 85, "log10_of_the_prefactor_of_exp(−ΔH/RT)_per_s": 18.1}}, "300 °C": {"log10_of_the_rate_per_s": {"ωB97M-V": 10.3, "PBE0-D3(BJ)": 9.8, "r²SCAN-D4": 9.6, "ωB97M(2)": 9.6, "CCSD(T)": 10.2}, "spread_across_methods_in_powers_of_ten": 0.7, "in_ωB97M-V": {"set_by": "the products' parting", "ΔH_kJ_per_mol": 84, "log10_of_the_prefactor_of_exp(−ΔH/RT)_per_s": 17.9}}, "400 °C": {"log10_of_the_rate_per_s": {"ωB97M-V": 11.4, "PBE0-D3(BJ)": 11.0, "r²SCAN-D4": 10.8, "ωB97M(2)": 10.8, "CCSD(T)": 11.3}, "spread_across_methods_in_powers_of_ten": 0.6, "in_ωB97M-V": {"set_by": "the products' parting", "ΔH_kJ_per_mol": 83, "log10_of_the_prefactor_of_exp(−ΔH/RT)_per_s": 17.8}}}, "species": [{"species": "Ru(C2Me2)(CO)4", "name": "(2-butyne)tetracarbonylruthenium", "formula": "C8H6O4Ru", "spin": "singlet", "spins_tried": ["singlet", "triplet"], "starts_relaxed": {"by the learned potential": 30, "by DFT, until clearly higher": 2}, "in_PBE0-D3(BJ)": {"bonds_to_the_centre": [{"ligand": "C2Me2", "count": 1, "binds": "by 2 of its 2 possible donor atoms", "distances_Å": {"Ru–C": [2.195, 2.195]}, "sum_of_those_bonds'_orders": 0.78, "ligand's_intrinsic_charge_e": -0.24}, {"ligand": "CO", "count": 4, "distances_Å": {"Ru–C": 1.928}, "bond_order": 0.82, "relaxed_force_constant_N_per_m": 251, "ligand's_intrinsic_charge_e": -0.12}], "angles_degrees": {"C–Ru–C": [93, 106, 170], "C–Ru–C2Me2": [85, 127]}, "centre's_charge_e": {"intrinsic": 0.57, "Bader": 0.76}, "dipole_moment_D": 2.3, "highest_filled_level_eV": -6.57, "orbital_gap_eV": 5.39, "zero_point_energy_kJ_per_mol": 313.5, "entropy_at_298_K_J_per_mol_K": 520, "strongest_harmonic_infrared_bands_[cm⁻¹,km/mol]": [[620, 200], [1041, 77], [2093, 1125], [2119, 1986], [2196, 111]], "atoms_Å": "Ru 0.000 0.000 0.000; C 0.858 -2.314 2.332; C 0.091 -1.153 1.866; C -0.766 -0.244 2.043; C -1.757 0.453 2.871; H 0.590 -2.573 3.360; H 0.675 -3.183 1.697; H 1.931 -2.112 2.295; H -2.742 0.434 2.399; H -1.487 1.503 3.001; H -1.837 -0.009 3.858; C 1.230 -0.737 -1.289; O 1.958 -1.180 -2.045; C -1.417 -1.222 -0.500; O -2.252 -1.954 -0.733; C 1.361 1.113 0.814; O 2.143 1.741 1.343; C -0.855 1.500 -0.858; O -1.363 2.388 -1.359"}}, {"species": "Ru(C2Me2)(CO)3", "name": "(2-butyne)tricarbonylruthenium", "formula": "C7H6O3Ru", "spin": "singlet", "spins_tried": ["singlet", "triplet"], "starts_relaxed": {"by the learned potential": 30, "by DFT, until clearly higher": 3}, "in_PBE0-D3(BJ)": {"bonds_to_the_centre": [{"ligand": "C2Me2", "count": 1, "binds": "by 2 of its 2 possible donor atoms", "distances_Å": {"Ru–C": [1.998, 1.998]}, "sum_of_those_bonds'_orders": 1.24, "ligand's_intrinsic_charge_e": -0.38}, {"ligand": "CO", "count": 2, "distances_Å": {"Ru–C": 1.927}, "bond_order": 0.82, "relaxed_force_constant_N_per_m": 158, "ligand's_intrinsic_charge_e": -0.11}, {"ligand": "CO", "count": 1, "distances_Å": {"Ru–C": 1.85}, "bond_order": 1.11, "relaxed_force_constant_N_per_m": 320, "ligand's_intrinsic_charge_e": -0.08}], "angles_degrees": {"C–Ru–C": [89, 104], "C–Ru–C2Me2": [121, 124]}, "centre's_charge_e": {"intrinsic": 0.68, "Bader": 0.81}, "dipole_moment_D": 3.01, "highest_filled_level_eV": -7.0, "orbital_gap_eV": 4.88, "zero_point_energy_kJ_per_mol": 291.9, "entropy_at_298_K_J_per_mol_K": 483, "strongest_harmonic_infrared_bands_[cm⁻¹,km/mol]": [[588, 45], [2078, 1028], [2092, 1118], [2157, 539], [3037, 59]], "atoms_Å": "Ru 0.000 0.000 0.000; C -0.015 -3.080 -1.282; C -0.467 -1.742 -0.859; C -1.505 -0.938 -0.921; C -2.876 -0.863 -1.454; H -0.654 -3.504 -2.061; H 1.016 -3.061 -1.636; H -0.039 -3.754 -0.422; H -3.586 -1.003 -0.634; H -3.086 0.116 -1.886; H -3.071 -1.636 -2.203; C -0.468 1.861 -0.177; O -0.761 2.943 -0.374; C 1.926 0.000 -0.035; O 3.059 -0.027 -0.147; C 0.051 0.206 1.838; O 0.023 0.255 2.980"}}, {"species": "CO", "name": "carbon monoxide", "formula": "CO", "smiles": "[C-]#[O+]", "spin": "singlet"}], "run_times": ["search over shapes, conformers and spins, with the learned potential OrbMol-v2, 3 runs (2 to 19 atoms): 11 to 202 s each on 4 vCPUs (AMD EPYC, Intel Xeon).", "PBE0-D3(BJ) relaxations and vibrations, in the DFT code, 2 runs (17 to 19 atoms): 445 to 601 s each on 8 vCPUs (AMD EPYC).", "single points in four functionals, with PBE0's charges and bond orders, in the DFT code, 2 runs (17 to 19 atoms): 173 to 183 s each on 8 vCPUs (AMD EPYC).", "PBE0-D3(BJ) relaxations and vibrations, in the DFT code (2 atoms): 6 s on 4 vCPUs (AMD EPYC).", "single points in four functionals, with PBE0's charges and bond orders, in the DFT code (2 atoms): 9 s on 4 vCPUs (AMD EPYC).", "PBE0 single points without and with spin–orbit coupling, in the DFT code, 2 runs (17 to 19 atoms): 14 to 17 s each on 8 vCPUs (AMD EPYC).", "CCSD(T) in a triple-zeta basis, and MP2 in a quadruple-zeta one, in the DFT code (19 atoms): 38 s on one H200.", "CCSD(T) in a triple-zeta basis, and MP2 in a quadruple-zeta one, in the DFT code (17 atoms): 481 s on 32 vCPUs (AMD EPYC).", "PBE0 single points without and with spin–orbit coupling, in the DFT code (2 atoms): 3 s on 4 vCPUs (AMD EPYC).", "CCSD(T) in a triple-zeta basis, and MP2 in a quadruple-zeta one, in the DFT code (2 atoms): 3 s on 4 vCPUs (AMD EPYC).", "PBE0-D3(BJ) single points of the two unrelaxed fragments, in the DFT code (17 atoms): 23 s on 8 vCPUs (AMD EPYC)."]}